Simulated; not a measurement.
{"formula": "V8C7", "space_group": "P4_332", "property": "lattice thermal conductivity", "of": {"temperature_K": 600}, "method": {"name": "the phonons' Boltzmann equation with three-phonon, four-phonon and isotope scattering but none by electrons, and wave-like tunnelling between branches, on forces from r²SCAN", "program": "The DFT code, phono3py 4.13 and FourPhonon 1.3, with our own scripts for the force constants", "known_error": "In our test on six metals, against the lattice's part in published calculations that have the electrons' scattering, three came within 15% and three were about 2 to 4 times too high, and four carbides and nitrides that we checked for their high values were 4 to 9 times too high."}, "notes": ["The conductivity is a mean over directions, for the perfect lattice as it is at 0 K, whether or not that survives to this temperature.", "The force constants were fitted to the forces in 24 randomly displaced supercells, without the long-range forces of Born charges, which need a gap.", "In r²SCAN the crystal has no gap, or one of under 0.1 eV. Heat that electrons carry, which is most of a good metal's, is left out, and so is their scattering of phonons. In our test, InAs, InSb and black phosphorus, whose calculated gaps are under 0.1 eV, came within 13% of their measured conductivities. Cu, TiC and θ-TaN came within 15% of the lattice's part in published calculations that have that scattering, but W was 4 times as high. Al was about 2 to 3.5 times as high as published even without it. TiN, HfN, TaC and NbC, which were checked for their high values, were 4 to 9 times as high as published lattice parts.", "The strongest bonds set the cubic forces' share, which says little of a loosely held atom.", "The carriers' medians are weighted by the heat that each mode carries, and that of the free path needn't be the product of the other two. These medians follow whichever modes still carry the heat, so more scattering can raise them.", "Branches are counted from the lowest at each wavevector.", "The phonons' mesh has 125 wavevectors, and a listed mode's share of the heat is that of all its equivalent wavevectors together. The modes nearest Γ also stand for the longer waves that the mesh misses, so their shares, and those of the lowest frequencies, depend on the mesh.", "Tunnelling between branches is in the conductivity, and is left out of the shares of the heat and of the medians.", "The grains' walls are taken to scatter every phonon.", "This cell is nearly made up of copies of a smaller one, whose branches it folds together, so tunnelling's share isn't settled. In our test, on structures that a learned potential relaxed and with its forces, practically pure MgO, Si and AlN in cells of 16 to 64 atoms got 11 to 25% less conductivity than in their own cells, and up to 22% of it counted as tunnelling, against under 1%.", "An element's sites are numbered in the order in which the structure lists them.", "The heat capacity and the diffusivity too are the vibrations' alone.", "The supercells' electrons are smeared by 0.2 eV, which weakens any anomaly that comes from the Fermi surface.", "Wavevectors q are in the reciprocal axes of the conventional cell."], "caution": "Some of these results are doubtful; see the notes after them.", "structure": {"cell": {"a": 8.3}, "sites": [["V", "8c", 0.3783, 0.3783, 0.3783], ["V", "24e", 0.1051, 0.1312, 0.8779], ["C", "4a", 0.125, 0.125, 0.125], ["C", "12d", 0.125, 0.3742, 0.8758], ["C", "12d", 0.125, 0.6293, 0.6207]], "relaxed_in": "r²SCAN", "starting_structure": "a calculated one from the Materials Project"}, "values": {"conductivity_W_per_m_K": 14, "isotopically_pure_conductivity_W_per_m_K": 14, "conductivity_in_100_nm_grains_W_per_m_K": 8.3, "frequency_below_which_heat_is_carried_in_100_nm_grains_cm-1": {"50%": 134, "90%": 213}, "percent_of_heat_by_the_lowest_three_branches_in_100_nm_grains": 52, "lattice_thermal_diffusivity_mm2_per_s": 3.5, "isochoric_heat_capacity_MJ_per_m3_K": 3.89, "heat_carriers": {"median_free_path_nm": 70, "median_speed_km_per_s": 5.2, "median_lifetime_ps": 12, "percent_of_heat_capacity_that_carries_half_the_heat": 0.66}, "frequency_below_which_heat_is_carried_cm-1": {"50%": 122, "90%": 192}, "percent_of_heat_by_frequency_cm-1": {"0 to 50": 12, "50 to 75": 8, "75 to 100": 15, "100 to 125": 18, "125 to 150": 15, "150 to 175": 16, "175 to 200": 9, "200 to 225": 2, "225 to 250": 2, "over 250": 4}, "percent_of_heat_by_branch": {"1": 27, "2": 14, "3": 22, "4": 5, "5": 12, "6": 2, "7 to 180": 19}, "modes_that_carry_the_most_heat": [{"branch": 1, "at": "q = (1/5, 1/5, 0)", "equivalent_wavevectors": 12, "frequency_cm-1": 62, "speed_km_per_s": 5.4, "lifetime_ps": 26, "percent_of_heat": 6.7}, {"branch": 3, "at": "q = (1/5, 1/5, 0)", "equivalent_wavevectors": 12, "frequency_cm-1": 103, "speed_km_per_s": 8.5, "lifetime_ps": 11, "percent_of_heat": 6.6}, {"branch": 1, "at": "q = (2/5, 1/5, 0)", "equivalent_wavevectors": 24, "frequency_cm-1": 97, "speed_km_per_s": 5.2, "lifetime_ps": 18, "percent_of_heat": 6.4}, {"branch": 2, "at": "q = (1/5, 0, 0)", "equivalent_wavevectors": 6, "frequency_cm-1": 45, "speed_km_per_s": 5.4, "lifetime_ps": 42, "percent_of_heat": 6.2}, {"branch": 1, "at": "q = (1/5, 0, 0)", "equivalent_wavevectors": 6, "frequency_cm-1": 44, "speed_km_per_s": 5.5, "lifetime_ps": 41, "percent_of_heat": 6.2}, {"branch": 5, "at": "q = (2/5, 1/5, 1/5)", "equivalent_wavevectors": 24, "frequency_cm-1": 166, "speed_km_per_s": 6.1, "lifetime_ps": 12, "percent_of_heat": 5.6}, {"branch": 3, "at": "q = (1/5, 1/5, 1/5)", "equivalent_wavevectors": 8, "frequency_cm-1": 124, "speed_km_per_s": 8.1, "lifetime_ps": 14, "percent_of_heat": 4.7}, {"branch": 3, "at": "q = (2/5, 1/5, 0)", "equivalent_wavevectors": 24, "frequency_cm-1": 134, "speed_km_per_s": 4.7, "lifetime_ps": 15, "percent_of_heat": 4.1}], "heat_capacity_weighted_anharmonic_linewidth_percent_of_frequency": 0.99, "cubic_forces_at_classical_thermal_displacements_percent_of_harmonic": 16, "four_phonon_percent_of_heat_carrying_phonons_scattering": 4, "tunnelling_percent_of_conductivity": null}, "ground_state": {"method": "r²SCAN", "program": "dft", "energy_above_hull_meV_per_atom": 3, "magnetic_order": "none"}, "notes_on_the_results": {"notes": ["Its phonons live so long that scattering by electrons, which is left out, may well dominate. So the conductivity may be several times too high, and fall too fast with temperature.", "The conductivity would be 4% higher without four-phonon scattering, and 1% higher in the relaxation-time approximation.", "Our own correction for the longest sound waves, which phono3py's mesh samples poorly, gives 14% of the conductivity.", "Tunnelling isn't calculated again for the mean values without four-phonon scattering, with one isotope of each element and in grains, but is held at 0.91 W/(m K).", "By the fitted force constants, the lowest optical mode at Γ is 183 cm⁻¹, with 87% of its kinetic energy on V (82% on V2) and 13% on C; and the lowest mode of the waves that double the cell, at X, is 108 cm⁻¹, moving the atoms mostly across the wavevector, with 84% of its kinetic energy on V (64% on V2 and 20% on V1) and 16% on C.", "A separate calculation of its harmonic spectrum, by frozen waves, found no imaginary mode at its own wavevectors."]}, "run_times": {"this_property": ["Drawing of randomly displaced supercells: 5 s on 4 vCPUs (Intel Xeon).", "r²SCAN single point, 28 runs: from 2.8 min (240 atoms, 9 k-points) to 12 min (300 atoms, 12 k-points) on 16 vCPUs (AMD EPYC), summing to 3.1 h.", "phono3py and FourPhonon, phonon Boltzmann transport with three-phonon scattering and randomly sampled four-phonon processes, after a fit of force constants to given forces (60 atoms, 125 three-phonon q-points): 7.0 min on 16 vCPUs (AMD EPYC).", "Together these used 51 vCPU-hours."]}}